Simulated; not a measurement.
{"formula": "BiTeI", "space_group": "P3m1", "property": "the electronic and static permittivities, Born charges and optical vibrations at Γ", "method": {"name": "the dielectric response, starting from the crystal as relaxed in PBE", "program": "our DFT code", "run_in": "PBE", "as_run": ["Our DFT code calculated the response to a field and the vibrations at Γ by perturbation theory in PBE, for the relaxed crystal. The k-mesh may be coarse for the vibrations. It wasn't refined further, since a small error in their forces would change the static permittivity by under 4%."], "by_quantity": ["birefringence: PBE, of the electrons alone, at long wavelengths; in size", "refractive index: PBE, of the electrons alone, at long wavelengths"], "in_general": "Perturbation theory gives the electronic permittivity and, except in most magnets, the Born charges. Where it can't take the ground state's functional, another stands in. Harmonic vibrations give the ions' part. Against measurements, r²SCAN's electronic permittivity was typically 5% off (HSE06's 2%), at worst 31% high or 66% low, and the top frequency 3%. Across 120 crystals, r²SCAN's static permittivity was typically 4% off below 20, and 21% above. Our DFT code gives the electrons' response and force constants. A repeat uses VASP. Our own scripts take slopes where runs give only forces or Berry phases, impose symmetry and sum rules, find the modes, and apply Gonze and Lee's formulas.", "caveats": ["It is sometimes given in P3, a subgroup of this structure's P3m1."]}, "notes": ["Our DFT code calculated the response to a field and the vibrations at Γ by perturbation theory in PBE, for the relaxed crystal. The k-mesh may be coarse for the vibrations. It wasn't refined further, since a small error in their forces would change the static permittivity by under 4%."], "caution": "Some of these results are doubtful; see the notes after them.", "structure": {"cell": {"a": 4.427, "c": 7.586}, "sites": [["Bi", "1a", 0, 0, 0], ["Te", "1b", "1/3", "2/3", 0.2241], ["I", "1c", "2/3", "1/3", 0.7254]], "relaxed_in": "PBE", "starting_structure": "a calculated one from the Materials Project"}, "values": {"electronic_permittivity": 9.37, "static_permittivity": 22.7, "refractive_index": 3.061, "birefringence": 1.086, "lowest_optical_vibration_at_Γ_in_cm⁻¹": 58, "highest_vibration_at_Γ_without_the_longitudinal_shift_in_cm⁻¹": 145, "highest_vibration_at_Γ_with_the_longitudinal_shift_in_cm⁻¹": 147}, "notes_on_the_results": {"notes": ["Electronic permittivity ε∞, with the ions held: 11.42 in the plane of a and b and 5.26 along c, with a mean of 9.37. Well below the gap and above the vibrations, the mean gives a refractive index of 3.061, and the birefringence is 1.086, with the lower index for a field along c. In PBE, whose gaps are usually too narrow, the least direct gap is only 1.48 eV, and spin–orbit coupling is left out, so the index and the figures that follow from it may be far off.", "Born charges in e, as means over directions: Bi +3.94 (principal values +1.19, +5.31 and +5.31), Te −1.83 (principal values −2.67, −2.67 and −0.14), I −2.11 (principal values −2.64, −2.64 and −1.05). For a shift and a field along c they are +1.19, −0.14 and −1.05.", "Static permittivity, with the ions free and the cell held: 31.2 in the plane of a and b and 5.76 along c, with a mean of 22.7. Of the 13.4 that the ions add to the mean, 10.8 comes from the vibration at 58 cm⁻¹ (kinetic energy 67% I and 32% Bi) and 2.44 from that at 103 cm⁻¹ (72% Te and 23% Bi). The polar vibrations' mean frequency, weighted by what each adds and taken over inverse squares, is 63 cm⁻¹.", "Optical vibrations at Γ, without the longitudinal shift, in cm⁻¹: 58* (×2), 94*, 103* (×2), 145*. Those marked * are infrared-active. The lowest one's kinetic energy is 67% I and 32% Bi, and the highest one's 48% Te and 48% Bi. With the field that a long polar wave brings, the highest frequency in any direction is 147 cm⁻¹."], "on_the_method": {"caveats": ["In PBE, whose gaps are usually too narrow, the least direct gap is only 1.48 eV, and spin–orbit coupling is left out, so the index and the figures that follow from it may be far off."]}}, "run_times": {"this_calculation": ["Our DFT code, PBE DFPT Γ-point phonons, permittivity and Born charges with their ground state (3 atoms, 196 k-points, 256-point k-mesh for the field's response in a reduced basis): 1.7 min on 4 vCPUs (Intel Xeon)."]}}